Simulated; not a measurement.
{"fragment": "Ru(EtCp)(dmpd)", "formula": "RuC14H20", "covered_by": "O*, 12 in the cell, or 7.5 a nm²", "abbreviations": {"dmpd": "2,4-dimethylpentadienyl, C7H11", "EtCp": "ethylcyclopentadienyl, C7H9"}, "face": "Ru(0001)", "about": "Part of a network of reactions for the thermal atomic layer deposition of Ru on itself. The slab was cut from the crystal at rev-vdW-DF2's lattice (a = 2.711, c = 4.276 Å), and is 6.4 Å thick, with its lowest 50% of atoms held. In rev-vdW-DF2's tests of this slab with Cl, CO and an adatom, a finer k-mesh than the energies' moved an energy of adsorption by up to 0.01 eV (0.5%), a wider cell (where the site was the same) by 0.01 eV (0.6%), and more held layers by 0.07 eV (3.3%), where the percentages are of those energies' mean size.", "method": "Plane-wave PAW DFT in our DFT code. rev-vdW-DF2 made the structures and vibrations, from starts that learned potentials proposed, and r²SCAN+rVV10, optB88-vdW and RPBE are single points on those structures. optB88-vdW is close kin to rev-vdW-DF2, so their agreement shows little. RPBE has no dispersion, so it binds large fragments too weakly, to the slab and to each other. A star marks what is adsorbed. Energies are electronic, with no zero-point energy unless they say so. PET-MAD ran with D3 dispersion. The slab is Ru100, with its lowest 50 atoms held, in a cell of 1.59 nm² by 27.5 Å, with a dipole correction. Its k-mesh is 2×2 shifted for structures and 3×3 shifted for energies, which are extrapolated from a Gaussian smearing of 0.2 eV. Each energy had a search for lower electronic states. rev-vdW-DF2's also tested for a magnet, and the other methods have spin only where it found one. In a bond or a structure the slab's atoms are marked (s) and the layer's (l), and z is from the slab's highest atom under the layer alone. Atoms count as bonded within 1.22 times the sum of their covalent radii plus 0.1 Å, and hollows of different stacking aren't told apart. Wavenumbers are with the slab held still, so by the reduced mass the stretch of a bond to one of its atoms is too low, by up to about half where that atom is much the lighter. The layer is held still too, so the stretch of a heavy atom's bond to one of its light atoms can be several times too low. The layer's copies are spectators, and whatever the equation names is added to them. Every structure has that same count, which stay whole on the slab but are arranged anew, and its energy is taken against the layer alone, as its own search arranged it, which needn't be the lowest way. What is added can squeeze the spectators into the rest of a small cell, which can cost more than on a wide face at this coverage. Only a metal atom that is added, bare or in a complex, may bond to spectators, and not if one of its ligands is their like. Any other bond to one counts as another species, and so as another step. Whether such a layer would form, or last at a process's temperature, isn't tested here.", "the_layer_alone_in_rev-vdW-DF2": {"copies_by_their_bonds": {"O to 3 Ru": 12}}, "known_errors": ["Against 9 binding energies of H, O and small molecules on Ru, Rh and Ir, derived from measurements, the mean absolute error was 0.33 eV (29% of the mean size) in rev-vdW-DF2, 0.49 (43%) in r²SCAN+rVV10, 0.33 (29%) in optB88-vdW and 0.29 (25%) in RPBE. In rev-vdW-DF2, all of them were too strong. RPBE's error is mostly that of NH₃ and two alkanes, which it binds too weakly or not at all. In rev-vdW-DF2, 7 differences between them of over 0.2 eV (0.61 on average) were 25% off, and 100% had the right sign. So rev-vdW-DF2 missed our pass mark (0.2 eV and 25%, with differences under 50% off and 85% right in sign). Trends between faces are barely tested. No measured case had a halogen, a precursor or a large ligand, or was on Mo or a compound.", "In all 26 whole reactions that were checked against tabulated enthalpies (of metal halides, carbonyls and RuO₄), all four methods put the way from the gaseous precursor to the film too far uphill, by a mean 1.6 to 1.9 eV a molecule (47% to 57% of the mean size). Their spread doesn't show this error, and how it's shared among the steps is unknown.", "That check is of clean faces. Among spectators only two values were checked, water's binding among O on Ru and CO's barrier to burning among O on Rh (with 0.44 of a layer, against the measured 0.5), and the mean absolute error was 0.18 eV (20% of the mean size) in rev-vdW-DF2, 0.33 (37%) in r²SCAN+rVV10, 0.18 (21%) in optB88-vdW and 0.27 (30%) in RPBE. These are too few for a pass.", "A lower arrangement may exist. A fragment that is no step's reactant has seldom had such a start.", "Of 161 random states and tops on covered faces, a search twice as long from another seed found one lower by over 0.1 eV for 29 (18%), by 1.12 eV at most, and only a higher one for 25. It found one for 1 of the 2 that had none.", "In 14 random cases with no spin in the narrower cells, VASP's r²SCAN+rVV10 gave the saddles' heights over their two ends within 0.008 eV of this program's on average (1.0% of their mean size), and 0.04 eV at worst."], "search": "The learned potential PET-MAD relaxed 56 starts, and then 32 changes to the lowest. The starts brought the free molecule down onto the layer or into a hole in it, or took its poses from the clean face, so a lower form may lie behind a barrier. Another learned potential relaxed the lowest again. DFT relaxed 5 of the proposed structures.", "reaction": "Ru(EtCp)(dmpd)(g) → Ru(EtCp)(dmpd)*", "its_energy_eV": {"covered": {"rev-vdW-DF2": -1.47, "r²SCAN+rVV10": -1.78, "optB88-vdW": -1.71, "RPBE": 0.46, "range": "2.24 eV, 165% of their mean size (0.31 eV without RPBE)", "signs": "differ, but only by RPBE's"}, "clean": {"rev-vdW-DF2": -1.49, "r²SCAN+rVV10": -1.93, "optB88-vdW": -1.49, "RPBE": 0.62}}, "rise_from_the_clean_face_eV": {"rev-vdW-DF2": 0.02, "r²SCAN+rVV10": 0.15, "optB88-vdW": -0.21, "RPBE": -0.17, "range": "0.36 eV, 262% of their mean size (0.36 eV without RPBE)", "signs": "differ"}, "in_rev-vdW-DF2": {"bonded": "C to 1 Ru", "bonded_on_the_clean_face": "C to 1 Ru (×2)", "bonds_to_the_slab_Å": {"C13–Ru(s)": [2.31]}, "own_bonds_Å": {"Ru1–C2": 2.15, "Ru1–C5": 2.2, "C2–C5": 1.42, "C5–C6": 1.5, "Ru1–C10": 2.22, "C5–C10": 1.43, "Ru1–C12": 2.2, "C10–C12": 1.43, "Ru1–C13": 2.35, "C12–C13": 1.46, "Ru1–H14": 1.99, "C13–H14": 1.14, "C12–C16": 1.51, "C20–C24": 1.53, "Ru1–C27": 2.25, "C24–C27": 1.5, "Ru1–C28": 2.18, "C27–C28": 1.45, "Ru1–C30": 2.16, "C28–C30": 1.43, "Ru1–C32": 2.18, "C30–C32": 1.44, "Ru1–C34": 2.25, "C27–C34": 1.43, "C32–C34": 1.43}, "bader_charge_e": 0.47, "bader_charges_e": {"Ru1": 0.71, "C2": -0.14, "C5": -0.04, "C6": 0.04, "C10": -0.08, "C12": -0.06, "C13": -0.25, "C16": 0.03, "C20": 0.03, "C24": 0.06, "C27": -0.07, "C28": -0.11, "C30": -0.1, "C32": -0.1, "C34": -0.1}, "work_function_eV": {"the_layer_alone": 6.06, "with_it": 4.31}, "wavenumbers_cm-1": "33 36 46 53 59 80 95 109 119 123 161 165 185 207 230 235 249 268 320 340 364 385 395 405 421 435 448 453 505 570 579 583 604 618 626 760 810 810 818 826 847 854 861 886 891 902 916 946 969 974 982 1008 1012 1016 1028 1032 1041 1047 1062 1096 1177 1185 1216 1248 1261 1300 1324 1346 1349 1355 1360 1361 1369 1376 1385 1415 1423 1428 1432 1436 1444 1451 1452 1460 1474 2568 2857 2912 2938 2942 2952 2981 2997 3003 3014 3021 3024 3027 3045 3047 3062 3125 3132 3141 3148", "to_the_nearest_spectators_Å": ["H17–O(l) 2.19", "H15–O(l) 2.20", "H26–O(l) 2.49"], "structure_Å": "Ru1 0.00 0.00 4.23; C2 -0.68 1.67 3.06; H3 -0.58 1.37 2.00; H4 -0.31 2.68 3.24; C5 -1.79 1.22 3.82; C6 -2.50 2.16 4.75; H7 -3.32 2.65 4.19; H8 -1.83 2.95 5.10; H9 -2.94 1.64 5.62; C10 -2.18 -0.16 3.82; H11 -2.96 -0.42 4.55; C12 -1.50 -1.28 3.25; C13 -0.43 -1.22 2.27; H14 0.23 -0.29 2.28; H15 0.18 -2.12 2.31; C16 -1.94 -2.64 3.74; H17 -2.87 -2.94 3.23; H18 -2.13 -2.63 4.82; H19 -1.19 -3.41 3.52; C20 2.28 -3.38 4.27; H21 1.27 -3.47 3.86; H22 2.94 -4.03 3.67; H23 2.27 -3.76 5.30; C24 2.78 -1.93 4.21; H25 3.79 -1.87 4.66; H26 2.90 -1.61 3.17; C27 1.92 -0.94 4.93; C28 2.04 0.50 4.81; H29 2.73 1.02 4.16; C30 1.10 1.10 5.72; H31 0.96 2.16 5.88; C32 0.38 0.04 6.37; H33 -0.40 0.16 7.12; C34 0.91 -1.21 5.90; H35 0.56 -2.20 6.20; Ru(s) -0.63 -0.99 -0.02; O(l) -3.39 -2.67 1.13; O(l) 1.99 -2.65 1.18; O(l) 3.53 -0.31 1.14"}, "run_times": ["a search for a fragment's layers with the learned potential PET-MAD (137 atoms): 3,325 s on 16 vCPUs (AMD EPYC).", "anneals by molecular dynamics, and relaxations with a learned potential, and not DFT (112 atoms): 113 s on one shared H100.", "relaxations with a learned potential, and not DFT, 2 runs (112 to 147 atoms): 1 to 3 s each on one shared H100.", "rev-vdW-DF2 relaxation of a slab in our DFT code, 9 runs (112 to 147 atoms): 83 to 1,776 s each on 16 vCPUs (AMD EPYC).", "rev-vdW-DF2 single point on a slab in our DFT code, with a search for lower electronic states, 5 runs (112 to 147 atoms): 66 to 1,007 s each on 16 vCPUs (AMD EPYC).", "a search for a fragment's poses with the learned potential PET-MAD (135 atoms): 786 s on 16 vCPUs (AMD EPYC).", "a search for a fragment's poses among spectators with the learned potential PET-MAD, 2 runs (147 atoms): 390 to 1,379 s each on 16 vCPUs (AMD EPYC, Intel Xeon).", "r²SCAN+rVV10 single point on a slab in our DFT code, with a search for lower electronic states, 2 runs (112 to 147 atoms): 411 to 522 s each on 16 vCPUs (AMD EPYC).", "optB88-vdW single point on a slab in our DFT code, with a search for lower electronic states, 2 runs (112 to 147 atoms): 93 to 134 s each on 16 vCPUs (AMD EPYC).", "RPBE single point on a slab in our DFT code, with a search for lower electronic states, 2 runs (112 to 147 atoms): 108 to 111 s each on 16 vCPUs (AMD EPYC).", "rev-vdW-DF2 force constants of an adsorbate by finite differences in our DFT code, 6 runs (147 atoms): 1,323 to 1,723 s each on 16 vCPUs (AMD EPYC)."]}